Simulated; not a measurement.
{"formula": "CeOs2", "space_group": "Fd-3m", "property": "optical response and colour of a metal", "method": {"name": "r²SCAN", "program": "dft", "known_error": "In our tests on 21 metals, its reflectance near 633 nm missed the measured one by 4 percentage points in the median, but by 19 to 28 in copper, TiN and AuAl₂, and in an earlier test by 38 in VN."}, "notes": ["The spectrum is that of independent particles, without local fields or spin–orbit coupling. The free electrons' damping isn't calculated, but taken as 0.1 eV. The transitions between bands are smeared by 0.1 eV, and their lifetimes, which would smooth peaks and dips, are left out.", "A reflectance is a flat surface's at normal incidence, and the colour is that of its mirror reflection in daylight. They and ε are means over polarisations. The film is free-standing and has that mean ε, and the sunlight is AM1.5G. The sphere is far smaller than the wavelength, and a value for a range is a mean over photon energy. The dip is the lowest clear local minimum from 390 to 750 nm, and its place is only rough.", "Correlation, which makes the electrons of a narrow f band heavier, is left out, so the real plasma energies are probably lower. r²SCAN misplaces the f levels of Ce, so the transitions from or to them are unreliable.", "The lowest plasmon is taken as the first energy at which ε₁ rises through zero with an ε₂ under 2, or under 5 if that zero is sharp. The strongest peak of energy loss can lie far higher. Over 8 eV ε₁ often grazes zero, so the plasmon can be many eV wide, and another zero could have counted. Its energy hasn't been tested against measurement.", "The remaining notes are on the crystal's structure and ground state.", "A real form can lie above another if it is made at high pressure or temperature. DFT can also misrank two forms, as r²SCAN puts rutile above anatase, and hcp Co above bcc.", "r²SCAN leaves the 4f electron of trivalent Ce at the Fermi level, which can make an insulator a metal. A partly filled 4f shell has several states in r²SCAN, and a calculation can end in one that is up to 0.1 eV per atom above the lowest."], "caution": "The crystal's structure or ground state is in some doubt; see the notes after the results.", "structure": {"origin_choice": 2, "cell": {"a": 7.591}, "sites": [["Ce", "8a", 0.125, 0.125, 0.125], ["Os", "16d", 0.5, 0.5, 0.5]], "relaxed_in": "r²SCAN", "starting_structure": "a measured one from the Crystallography Open Database"}, "values": {"unscreened_plasma_energy_of_free_electrons_eV": 2.32, "lowest_plasmon_eV": 14.97, "interband_onset_eV": null, "reflectance_percent": {"450 nm": 61, "550 nm": 58, "633 nm": 60, "650 nm": 62}, "permittivity_at_633_nm": {"ε1": -3.9, "ε2": 24}, "dip_in_reflectance": {"wavelength_nm": 580, "reflectance_percent": 56}, "interband_ε2": {"0.5 eV": 132, "0.75 eV": 99, "1 eV": 97, "1.25 eV": 54, "1.5 eV": 46, "2 eV": 24, "3 eV": 23, "5 eV": 11}, "plasmonic_quality_−ε1/ε2_at_633_nm": 0.16, "colour_CIELAB": {"L*": 81, "a*": -1, "b*": -2, "C*": 2}, "sunlight_absorbed_by_an_opaque_piece_percent": 33, "daylight_through_a_10_nm_film_percent": 15, "absorption_of_a_small_sphere_in_water_um2_per_um3": {"400 to 700 nm": 10, "700 to 1350 nm": 2.8}, "mean_interband_ε2_from_800_to_2500_nm": 83}, "ground_state": {"method": "r²SCAN", "program": "dft", "energy_above_hull_meV_per_atom": 15, "magnetic_order": "none"}, "notes_on_the_results": {"notes": ["The mean ε₁ first rises through zero at 2.06 eV, but with an ε₂ of 24 that is too damped to count as a plasmon. The lowest zero that is sharp, or has little loss, is the plasmon at 14.97 eV.", "Up to 8 eV, the mean ε₂ of the transitions between bands has a local peak of 32 at 2.4 eV. It is already over 1 at 0.3 eV, the lowest energy that is looked at, so no onset is given. A clear window, in which it stays under 1 just above the plasmon, is looked for only where the plasmon lies under 5 eV.", "The absorption of a small sphere of it in water has no strong, clear peak between 0.5 and 5 eV, but rises to 47 μm² per μm³ by 5 eV. The sphere's plasmon needs ε₁ near −3.5 and a small ε₂.", "The remaining notes are on the crystal's structure and ground state.", "The crystal lies 15 meV per atom above another structure of this formula, one from the Materials Project in space group P6_3/mmc.", "Spin–orbit coupling takes the ground state's density of states at the Fermi level from 0.90 to 1.16 per eV per atom. So large a change may come from a sharp peak, and is then unreliable."]}, "run_times": {"this_property": ["r²SCAN single point with independent-particle optics (6 atoms, 8×8×8 k-mesh, 77 empty bands): 6.2 min on 4 vCPUs (AMD EPYC)."]}}